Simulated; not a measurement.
{"formula": "Nd2WO6", "space_group": "P2_12_12_1", "property": "large polarons", "method": {"name": "r²SCAN, by Fröhlich's model and Feynman's solution of it, from the band masses, the Born charges and the vibrations at Γ", "program": "our DFT code", "known_error": "In our tests on six simple semiconductors and halides, the electrons' coupling lay within 20% of the value that follows from measurements in five (listed by Devreese, arXiv:cond-mat/0004497) and was half of it in CuCl (whose measured phonon we took from memory), and holes, edges of d or f bands and compounds of Pb, Bi or Po weren't tested; none of those tests used our PAW files with 4f in the core."}, "notes": ["Spin–orbit coupling is left out. Where an edge is made of the levels of W, other than s levels, it can change that carrier's mass severalfold, and the other values change with the mass.", "With 4f held in the core, the band edges are those of the other electrons, and the real crystal may have a 4f level between them.", "Masses are in electron masses, at the polar phonons' energy from each band edge, and α is the Fröhlich coupling. The model leaves out short-range forces, which can trap a carrier whatever its α.", "Here k is in the reciprocal vectors of the cell that is given.", "The remaining notes are on the crystal's structure and ground state.", "Nd is calculated as trivalent, with its 4f electrons held in the core, so their moment and levels are left out. Its PAW file is pslibrary's, regenerated with an added f projector that was set by agreement with VASP.", "The gap in r²SCAN is usually too narrow, but the 4f levels that are left out, above all Pr's and Tb's, can really lie inside a wide gap, and make the real one narrower still.", "The ground state's values with spin–orbit coupling are our DFT code's without it, plus the changes that VASP finds in r²SCAN, since our DFT code can't add it with our PAW files that hold 4f electrons in the core."], "structure": {"cell": {"a": 5.394, "b": 9.315, "c": 10.202}, "sites": [["Nd", "4a", 0.0253, 0.104, 0.4626], ["Nd", "4a", 0.0301, 0.2191, 0.8693], ["W", "4a", 0.0423, 0.4957, 0.3513], ["O", "4a", 0.066, 0.8505, 0.0244], ["O", "4a", 0.1708, 0.9504, 0.2848], ["O", "4a", 0.1842, 0.636, 0.241], ["O", "4a", 0.1939, 0.6355, 0.8219], ["O", "4a", 0.2195, 0.1098, 0.0642], ["O", "4a", 0.2476, 0.4102, 0.9897]], "relaxed_in": "r²SCAN", "starting_structure": "a calculated one from the Materials Project"}, "values": {"electron_frohlich_coupling": null, "electron_polaron_binding_meV": null, "electron_polaron_mass_m_e": null, "hole_frohlich_coupling": 8.65, "hole_polaron_binding_meV": null, "hole_polaron_mass_m_e": null, "mean_longitudinal_polar_phonon_meV": 68}, "ground_state": {"method": "r²SCAN", "program": "our DFT code", "energy_above_hull_meV_per_atom": 0, "magnetic_order_without_4f_moments": "none"}, "notes_on_the_results": {"notes": ["ε∞ is 4.36 and ε₀ is 18.1, and 1/ε∞ − 1/ε₀, as a mean over directions, is 0.174. The longitudinal polar modes that screen most lie between 31 and 92 meV.", "Electrons, at a point near k = (0, 0.17, 0): the conductivity mass is 8.1, and α uses ⟨√m⟩² = 10. Summed over the polar modes, α is 8.09, and with a mean phonon of 68 meV the length √(ħ/2mω) is 2.3 Å. The polaron is bound by 669 meV, and its mass is 600. With the band's anisotropy, the coupling adds to the polaron's mass, to first order, as α = 12.62 would in a round band. By direction and band, the masses run from about 2.8 to 45 or more, so one mass stands for them only roughly. The polaron's binding and mass are unsure, since so strongly coupled a carrier may well trap itself and hop, which a large polaron's model doesn't describe. None of these numbers for the electrons counts as a value, since in some directions their band turns back short of the energy at which its mass is fitted, so that the fitted masses jump from one direction to the next, and since in r²SCAN another valley at the zone-boundary point k = (0, 0.5, 0.5), or a flat stretch of the band, lies within 0.05 eV of their edge, and the model leaves that out.", "Holes, at the zone-boundary point k = (0, 0.5, 0.5): the conductivity mass is 19, and α uses ⟨√m⟩² = 12, over 2 bands. Summed over the polar modes, α is 8.65, and with a mean phonon of 68 meV the length √(ħ/2mω) is 2.2 Å. The polaron is bound by 737 meV, and its mass is 990. The bands' mixing, which is left out, would make the polaron heavier. By direction and band, the masses run from about 5.4 to 24 or more, so one mass stands for them only roughly. The polaron's binding and mass count as no value, since so strongly coupled a carrier may well trap itself and hop, which a large polaron's model doesn't describe. Many carriers would lie further from the edge than the band was followed, so the conductivity mass and the polaron's mass are rough.", "Each band within 0.12 eV of an edge is calculated out to 0.4 Å⁻¹ from it, and interpolated smoothly between the calculated directions. The conductivity mass is from the carriers' mean squared speed in those bands, by Boltzmann's weights. Their kT is set to two fifths of the phonons' energy, so that a parabolic band's current would be carried at that energy.", "For the coupling and the range of masses, a band is taken as a parabola in each direction, which understates α and the polaron's mass where it flattens further out. Where it doesn't reach the phonons' energy, the parabola is fitted where it comes nearest to that, and is rough. In the coupling, a split-off band counts by its Boltzmann factor at 300 K, or is left out if it's over 0.04 eV away and flat in some direction. A polaron's mass is the conductivity mass times the factor that Feynman's whole solution gives for the ellipsoid that best fits its band."]}, "run_times": {"this_property": ["Our DFT code, r²SCAN DFPT Γ-point phonons, permittivity and Born charges with their ground state (36 atoms, 24 k-points, 96-point k-mesh for the field's response in a reduced basis): 53 min on 16 vCPUs (Intel Xeon).", "Our DFT code, r²SCAN single point with band energies, 2 runs (36 atoms, 24 k-points): 56 s (bands at 56 k-points) and 87 s (bands at 99 k-points) on 16 vCPUs (Intel Xeon).", "Our DFT code, r²SCAN single point with band energies, 3 runs (36 atoms, 24 k-points): from 45 s (bands at 1 k-point) to 55 s (bands at 4 k-points) on 4 vCPUs (Intel Xeon), summing to 2.5 min.", "Together these used 15 vCPU-hours."]}}